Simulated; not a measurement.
{"formula": "LaIrIn", "space_group": "C2/m", "property": "relaxed structure and formation energy", "method": {"name": "r²SCAN", "program": "our DFT code", "known_error": "On alloys and other crystals with few anions or none in our tests, it missed measured formation enthalpies by 0.05 eV per atom and volumes by 1.5% on average. Its competing phases and elements may have used any of our builds. Put on one zero, their energies agreed within 0.13 meV per atom in nine of ten, but about one magnetic run in fifty ended in another state."}, "notes": ["The values with spin–orbit coupling rest on a further run, with no atom moved. All the others leave it out. In our tests on six compounds, our DFT code and VASP differed by 0.01 eV per atom on average in the coupling's effect on the formation energy.", "The hull is built from a list of measured and predicted phases of these elements, in the same method. Most of those were relaxed by a learned potential and then loosely by DFT, which in a few left the potential's cell as it was.", "In our tests the cohesive energies of 22 transition metals missed by 0.4 eV per atom on average, and a compound carries its elements' errors in proportion.", "The states at the Fermi level are averaged over about 0.1 eV.", "The formation energy is relative to double hcp La, fcc Ir and tetragonal In."], "values": {"formation_energy_eV_per_atom": -0.758, "energy_above_hull_meV_per_atom": 18, "cohesive_energy_eV_per_atom": 5.24, "band_gap_eV": 0.0, "states_at_fermi_level_per_eV_per_atom": 0.42, "unenhanced_sommerfeld_coefficient_mJ_per_K2_per_mol_of_atoms": 0.98, "density_g_per_cm3": 10.16, "volume_Å3_per_atom": 24.3, "magnetic_order": "none", "formation_energy_with_spin_orbit_eV_per_atom": -0.743, "band_gap_with_spin_orbit_eV": 0.0, "states_at_fermi_level_with_spin_orbit_per_eV_per_atom": 0.4, "dimensions_of_bonding": 3, "is_polar": false, "nearest_neighbours_Å": {"Ir–In": 2.73, "La–Ir": 2.74}, "neighbours": {"La": "4 Ir (1 at 2.74, 1 at 2.79 and 2 at 3.37 Å, the nearest two 147° apart), 7 In at 3.44 to 3.61 Å and 4 La (2 at 3.86, 1 at 4.01 and 1 at 4.08 Å) [1 more Ir at 3.84 Å]", "Ir": "3 In (2 at 2.73 and 1 at 2.84 Å), 4 La (1 at 2.74, 1 at 2.79 and 2 at 3.37 Å) and 2 Ir at 2.93 Å", "In": "3 Ir (2 at 2.73 and 1 at 2.84 Å), 2 In at 3.20 and 3.34 Å and 7 La at 3.44 to 3.61 Å"}, "lowest_mixture_of_other_formulas": [{"formula": "La3Ir2In4", "space_group": "P-6", "share_of_atoms": 0.75, "formation_energy_eV_per_atom": -0.746, "structure_is_by_analogy": true}, {"formula": "LaIr2", "space_group": "Fd-3m", "share_of_atoms": 0.25, "formation_energy_eV_per_atom": -0.781, "structure_is_from": "the Materials Project"}], "energy_above_that_mixture_meV_per_atom": -3}, "structure": {"cell": {"a": 11.88, "b": 4.744, "c": 5.298, "beta": 102.39}, "sites": [["La", "4i", 0.1318, 0, 0.319], ["Ir", "4i", 0.1992, 0, 0.8567], ["In", "4i", 0.4177, 0, 0.2023]], "relaxed_in": "r²SCAN", "before_relaxation": {"source": "a guess, made by putting other elements into a structure that a learned potential had relaxed, and scaling its cell", "space_group": "C2/m", "cell": {"a": 12.3, "b": 5.055, "c": 5.114, "beta": 106.52}, "sites": [["La", "4i", 0.1337, 0, 0.3263], ["Ir", "4i", 0.1884, 0, 0.8029], ["In", "4i", 0.4127, 0, 0.1855]]}}, "notes_on_the_results": {"notes": ["DFT reaches this structure both by itself and after a learned potential has taken the relaxation's first steps. No distortion of lower symmetry was looked for, except any that an order of spins or orbitals brings, so the crystal may be unstable against one.", "The crystal lies 18 meV per atom above another structure of this formula, one from Alexandria in space group Pnma. That structure has a formation energy of −0.775 eV per atom and 23.2 Å³ per atom, and is listed with 12 atoms in its primitive cell. On its own mesh of k-points, that structure's gap is zero in r²SCAN.", "No lower state came from starting with parallel spins."]}, "run_times": {"relaxation_and_ground_state": ["The learned potential PET-MAD, first guess at the structure, which DFT may not use (6 atoms): 12 s on 4 vCPUs (AMD EPYC).", "Our DFT code, r²SCAN single point, 5 runs (6 atoms): from 10 s (240 k-points, light settings) to 32 s (240 k-points, spin-polarised, light settings) on 4 vCPUs, summing to 95 s.", "Our DFT code, r²SCAN single point (6 atoms, 720 k-points): 13 s on 16 vCPUs (Intel Xeon).", "Our DFT code, r²SCAN relaxation (6 atoms, 288 k-points, 8 steps): 15 s on 16 vCPUs (Intel Xeon).", "Our DFT code, r²SCAN relaxation, 2 runs (6 atoms, 120 k-points): 17 s (3 steps) and 31 s (8 steps) on 4 vCPUs (Intel Xeon).", "Our DFT code, r²SCAN single point with band energies (6 atoms, 360 k-points, bands at 418 k-points): 17 s on 16 vCPUs (Intel Xeon).", "Our DFT code, r²SCAN single point with density of states (6 atoms, 128 k-points, 1,024-point k-mesh for the density of states): 10 s on 16 vCPUs (Intel Xeon).", "Our DFT code, r²SCAN+SOC single point with density of states (6 atoms, 128 k-points, 1,024-point k-mesh for the density of states): 28 s on 16 vCPUs (Intel Xeon).", "Together these used 32 vCPU-minutes."]}}